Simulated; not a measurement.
{"formula": "OsBr2Cl2", "space_group": "Cmmm", "property": "magnetic ordering temperature, exchange couplings and magnons", "method": {"name": "r²SCAN+rVV10 fit to collinear orders' energies, with a classical Monte Carlo", "program": "The DFT code and UppASD 6.0.2", "known_error": "On insulators in our tests, it came within a quarter of the measured ordering temperature for 8 of 17, and was mostly too high."}, "notes": ["The couplings are from the energies of collinear orders, with the relaxed crystal held. 14 runs were made, in cells of up to 20 atoms. The k-meshes have 36 to 72 points.", "The Curie–Weiss temperature is much rougher than an ordering temperature, and can have the wrong sign where couplings compete.", "A coupling's neighbours are the number of such pairs that an atom of its first site has, on average.", "With the same couplings, quantum spins S would have mean-field and Curie–Weiss temperatures (S + 1)/S times as large as these classical ones.", "The values leave out spin–orbit coupling.", "The remaining notes are on the crystal's structure and ground state.", "Without a U, the gap in r²SCAN+rVV10 of a compound with moments on an open d shell can be several times too narrow.", "The magnetic orders were compared without spin–orbit coupling, which is strong on Os, and can change which is lowest.", "r²SCAN+rVV10 can choose the wrong magnetic order, or give one to a crystal that really has none."], "caution": "Some of these results are doubtful; see the notes after them.", "values": {"neel_temperature_K": 37, "mean_field_temperature_K": 50, "curie_weiss_temperature_K": -95, "model_keeps_the_order": true, "magnon_bandwidth_meV": 19, "fastest_magnon_speed_km_per_s": 12, "mean_spins_with_what_they_induce_μB": {"Os": 2.0}, "chief_couplings": [{"pair": "Os–Os", "distance_Å": 3.74, "neighbours": 2, "spins": "parallel", "J_meV": -2.15}, {"pair": "Os–Os", "distance_Å": 5.82, "neighbours": 4, "spins": "opposed", "J_meV": -2.19}, {"pair": "Os–Os", "distance_Å": 6.92, "neighbours": 8, "spins": "opposed", "J_meV": -1.25}, {"pair": "Os–Os", "distance_Å": 7.49, "neighbours": 2, "spins": "parallel", "J_meV": -0.71}]}, "structure": {"cell": {"a": 7.929, "b": 8.513, "c": 3.745}, "sites": [["Os", "2a", 0, 0, 0], ["Br", "4j", 0, 0.1978, 0.5], ["Cl", "4g", 0.2862, 0, 0]], "relaxed_in": "r²SCAN+rVV10", "starting_structure": "a calculated one, made by putting other elements into a structure from the Materials Project or the Crystallography Open Database and relaxing it with the learned potential PET-OMat"}, "ground_state": {"method": "r²SCAN+rVV10", "program": "dft", "energy_above_hull_meV_per_atom": 0, "magnetic_order": "antiferromagnetic"}, "notes_on_the_results": {"notes": ["They are fitted to E = −Σ J e·e over pairs of unit vectors, so a positive J favours parallel spins. There are 4 couplings, out to 7.5 Å, which take in those of longer bonds. The fit misses the energies by 0.60 meV per spin, where those energies span 19 meV per spin. So large a misfit could hide weak couplings that matter, so the results are rough.", "All of one atom's couplings add up to: Os +13.0 meV. In such a sum each counts as positive where it favours this order. In the model, parallel spins lie 19 meV per spin above this order, with the structure held.", "In the model this order is stable against every small turn, so no spiral, canting or other order lies lower.", "In one direction its order has next to no stiffness, since its layers or chains are hardly coupled or since couplings cancel, and a lone layer or chain of such spins never quite orders. So the Monte Carlo's figure is only an estimate: the temperature at which the order spreads across the finite sample that was simulated, or across one of its layers. Whether and where the real crystal orders would depend on its anisotropy and on quantum fluctuations, which are left out. Couplings that oppose this order cancel 30% of those that favour it. The Monte Carlo's figure is sensitive to errors in that share.", "The magnons are from linear spin-wave theory without anisotropy. The long waves' speed in the slowest direction couldn't be settled.", "The remaining notes are on the crystal's structure and ground state.", "By the formula's charges, its Os has four 5d electrons, and in an octahedron spin–orbit coupling usually leaves such an ion with no moment (J = 0). So the real crystal may well have no moments on Os, and no order of them. In our tests K₂OsBr₆ and Ba₂YIrO₆ kept their moments even with the coupling, though both are really non-magnetic (Warzanowski et al., doi:10.1103/PhysRevB.108.125120, 2023; and Hammerath et al., arXiv:1707.06027, 2017)."]}, "run_times": {"this_property": ["r²SCAN+rVV10 single point, 8 runs (10 atoms, 72 k-points, spin-polarised): 12 to 19 s each on 4 vCPUs (Intel Xeon), summing to 2.0 min.", "r²SCAN+rVV10 single point, 6 runs (20 atoms, spin-polarised): from 5 s (36 k-points) to 11 s (45 k-points) on 16 vCPUs, summing to 47 s.", "UppASD, classical Heisenberg Monte Carlo temperature scan with the model's ground state and spin waves (2 spins and 16 couplings per cell, supercells of some thousands of spins): 43 s on 16 vCPUs (AMD EPYC).", "Together these used 32 vCPU-minutes."]}}